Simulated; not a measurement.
{"formula": "C18H34N4O10U", "space_group": "P-1", "property": "band gap", "method": {"name": "HSE06, without phonons or spin–orbit coupling, but for the values that name the coupling", "program": "dft", "known_error": ""}, "notes": ["The change that spin–orbit coupling makes to the gap is from HSE06 made self-consistent with it.", "Coordinates of k are in the reciprocal axes of the conventional cell."], "values": {"band_gap_eV": 3.65, "gap_type": "direct", "valence_top_at": "zone-boundary point k = (0.5, −0.5, 0)", "conduction_bottom_at": "zone-boundary point k = (0.5, −0.5, 0)", "least_direct_gap_eV": 3.65, "band_gap_with_spin_orbit_eV": 3.47, "least_direct_gap_with_spin_orbit_eV": 3.47}, "structure": {"cell": {"a": 7.121, "b": 8.916, "c": 10.146, "alpha": 105.45, "beta": 102.95, "gamma": 98.11}, "sites": [["N", "2i", 0.2312, 0.2458, 0.2712], ["N", "2i", 0.2773, 0.3022, 0.7609], ["H", "2i", 0.0262, 0.7142, 0.5017], ["H", "2i", 0.0832, 0.8642, 0.4247], ["H", "2i", 0.1081, 0.6723, 0.2111], ["H", "2i", 0.1111, 0.5202, 0.2902], ["H", "2i", 0.1419, 0.6225, 0.9538], ["H", "2i", 0.1903, 0.4497, 0.9982], ["H", "2i", 0.1827, 0.6548, 0.7272], ["H", "2i", 0.2137, 0.4985, 0.5891], ["H", "2i", 0.2649, 0.7621, 0.4822], ["H", "2i", 0.2851, 0.9445, 0.7389], ["H", "2i", 0.3823, 0.5856, 0.9779], ["H", "2i", 0.3737, 0.8864, 0.2981], ["H", "2i", 0.4228, 0.3273, 0.6056], ["H", "2i", 0.4105, 0.5955, 0.7439], ["H", "2i", 0.3966, 0.0534, 0.5713], ["H", "2i", 0.4717, 0.0781, 0.8836], ["H", "2i", 0.4224, 0.6174, 0.2191], ["U", "1a", 0, 0, 0], ["C", "2i", 0.0481, 0.6239, 0.2847], ["C", "2i", 0.1082, 0.7479, 0.4313], ["C", "2i", 0.1762, 0.4388, 0.7792], ["C", "2i", 0.2255, 0.5289, 0.9378], ["C", "2i", 0.2352, 0.1802, 0.8088], ["C", "2i", 0.2511, 0.5521, 0.704], ["C", "2i", 0.3694, 0.0671, 0.7818], ["C", "2i", 0.4497, 0.2964, 0.7038], ["C", "2i", 0.4724, 0.1235, 0.6812], ["O", "2i", 0.1021, 0.1656, 0.8706], ["O", "2i", 0.135, 0.1127, 0.2679], ["O", "2i", 0.2088, 0.9133, 0.9918], ["O", "2i", 0.2224, 0.2645, 0.1498], ["O", "2i", 0.3238, 0.3484, 0.3812]], "relaxed_in": "r²SCAN+rVV10", "starting_structure": "a measured one from the Crystallography Open Database"}, "ground_state": {"method": "r²SCAN+rVV10", "program": "dft", "energy_above_hull_meV_per_atom": 236, "band_gap_eV": 2.2, "band_gap_with_spin_orbit_eV": 2.01, "magnetic_order": "none"}, "notes_on_the_results": {"notes": ["The conduction bands are as low at the zone-boundary point k = (0, 0.5, −0.5), to within 0.01 eV.", "A uranyl group also absorbs light from about 2.5 eV (Skrodzki et al., 2018, Sci. Rep. 8, 11629), by an excitation within the group, which a band gap leaves out.", "The remaining notes are on the crystal's structure and ground state.", "Its volume ends 6% smaller than in the measured structure from which it began. The calculation leaves out thermal and zero-point expansion."]}, "run_times": {"this_property": ["HSE06 single point with band energies (67 atoms, 20 k-points, bands at 7 k-points): 4.3 min on 32 vCPUs (AMD EPYC).", "HSE06 single point with band energies (67 atoms, 12 k-points, bands at 2 k-points): 5.4 min on 16 vCPUs (Intel Xeon).", "HSE06+SOC single point with band energies (67 atoms, 12 k-points, bands at 2 k-points): 93 min on 8 vCPUs (Intel Xeon).", "Together these used 16 vCPU-hours."]}}